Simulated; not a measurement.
{"formula": "TiSi2", "space_group": "Fddd", "property": "dilute substitutional solute", "of": {"solute": "Sb"}, "method": {"name": "r²SCAN supercell, relaxed in a fixed cell and corrected for its strain", "program": "dft", "known_error": "In pure non-magnetic metals, plain r²SCAN missed 22 measured heats of solution by 0.13 eV on average and up to 0.5, 32 changes of volume by 0.6 Å³ and up to 3.8, with transition metals' the worst, and 18 bindings with a vacancy by 0.07 eV and up to 0.2, and all three heats at saturation were 0.3 to 0.7 eV too high; no compound was checked."}, "notes": ["One atom of Sb took the place of one of Si or Ti in a supercell of 48 atoms that repeats every 9.5 Å, and the atoms were relaxed in the fixed cell. Each of two unlike sites was calculated.", "No site between the atoms was calculated. Each relaxation kept its starting symmetry, so a lower form with less would have been missed. Zero-point motion and the entropy of vibrations are left out.", "The remaining notes are on the crystal's structure and ground state.", "A real form can lie above another if it is made at high pressure or temperature. DFT can also misrank two forms, as r²SCAN puts rutile above anatase, and hcp Co above bcc."], "caution": "Some of these results are doubtful; see the notes after them.", "structure": {"origin_choice": 2, "cell": {"a": 4.777, "b": 8.229, "c": 8.523}, "sites": [["Ti", "8a", 0.125, 0.125, 0.125], ["Si", "16f", 0.125, 0.4624, 0.125]], "relaxed_in": "r²SCAN", "starting_structure": "a measured one from the Crystallography Open Database"}, "values": {"replaces": "Si", "heat_of_solution_from_its_element_eV": 1.1, "chemical_potential_of_the_replaced_atom_for_that_heat_from_its_element_eV": 0.0, "heat_of_solution_at_saturation_eV": 1.1, "change_of_volume_Å3_per_solute_atom": 9.8}, "ground_state": {"method": "r²SCAN", "program": "dft", "energy_above_hull_meV_per_atom": 23, "magnetic_order": "none"}, "notes_on_the_results": {"notes": ["Its heat of solution on Si is 1.10 eV, counted from rhombohedral Sb (space group R-3m). That is for the growth of the host that favours the solute most, with a chemical potential, counted from the element at 0 K, of 0.00 eV for Si, in equilibrium with solid TiSi from the Materials Project. It would be 4.09 eV on Ti, in the growth that favours each. None of the compounds of Sb that were calculated would form first in that growth, so the heat at saturation is the same. The higher that is, the less dissolves.", "Relaxing moves the nearest atoms: 5 Si by 0.12 Å outwards on average; 5 Ti by 0.05 Å outwards on average. By the cell's stress and the host's bulk modulus, each atom of Sb would swell the crystal by 9.8 Å³, or 70% of a mean atom's volume. For the fixed cell's strain, 0.04 eV has been taken off its energy there. For so large a misfit, larger cells changed the heats by up to 0.2 eV in our tests. No moment was put on the solute.", "The remaining notes are on the crystal's structure and ground state.", "The crystal lies 23 meV per atom above another structure of this formula, one from the Materials Project in space group Cmcm."]}, "run_times": {"this_property": ["Choice of a supercell: 3 s on 16 vCPUs (Intel Xeon).", "r²SCAN single point, 3 runs (6 atoms, 12×12×12 k-mesh): 8 to 13 s each on 4 vCPUs, summing to 33 s.", "r²SCAN single point, 4 runs (48 atoms): from 28 s (3×3×3 k-mesh, spin-polarised) to 1.8 min (6×6×6 k-mesh) on 16 vCPUs, summing to 4.0 min.", "r²SCAN relaxation in a fixed cell, 4 runs (48 atoms, 3×3×3 k-mesh): from 21 s (4 steps) to 34 s (5 steps) on 16 vCPUs (AMD EPYC), summing to 1.7 min.", "Together these used 94 vCPU-minutes.", "Its runs, timed or not, include those on the perfect crystal, but not any shared ones behind its elements' energies and its competing phases."]}}